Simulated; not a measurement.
{"conductor": "PdSi (MnP type)", "space_group": "Pnma (62)", "shape": "a free-standing (100) film with both faces ending in Si that, as cut, lies 0.97 Å above the next layer, of Pd", "atoms_in_the_bare_cut's_repeat": "Pd6Si6", "nominal_thickness_nm_at_r²SCAN's_lattice": 0.84, "series": ["The (100) films of PdSi (MnP type) with both faces ending in Si that, as cut, lies 0.97 Å above the next layer, of Pd"], "about": "The ballistic conductance counts the channels that are open along the current, with the atoms at rest. It's the most that this perfect periodic structure could pass, with ideal contacts, and isn't a resistivity: a real line conducts far less once it's longer than a mean free path, and roughness can scatter its surface's states most.", "method": "Plane-wave PAW DFT in VASP, in r²SCAN, PBEsol, RPBE and PBEsol+SOC, at 450 eV, with the datasets Si and Pd, about 15 Å of vacuum and no dipole correction. The structure is r²SCAN's, and in PBEsol and RPBE it's scaled evenly to that method's own bulk volume, without being relaxed again. PBEsol+SOC adds spin–orbit coupling to PBEsol's converged potential, without further self-consistency. The self-consistent run, which gives the work function, has a Gaussian smearing of 0.06 eV, and k-points that span 60 Å or more. In its fixed potential we took the bands and their slopes at 358 k-points in r²SCAN, on a mesh that is 2 times as fine near the Fermi level. Our own script then continued each level linearly across its cell of that mesh, found the chemical potential at 300 K, and averaged the number of open channels over the electrons' energies. The bulk's values are calculated likewise, along the same direction. The nominal thickness is that of a layer that holds the conductor's atoms at the bulk's mean volume for an atom. The excess energy is at 0 K, over as much of the bulk crystal as its atoms make. 1 fΩ m² is 10⁻¹⁵ Ω m², and one quantum is 77.5 µS.", "structure_found_by": "It's a flat cut through the crystal. It keeps r²SCAN's bulk lattice along its plane, in the shortest repeat. PBEsol relaxed all its atoms, both as cut and from a shaken start with no symmetry. The shaken one ended no lower, to within 5 meV, so r²SCAN then relaxed the other. Longer repeats and other packings weren't searched, so it needn't be the lowest form, and a real film might reconstruct or break up. r²SCAN's relaxation has 0.1 eV of smearing, and k-points that span 40 Å or more. With those it also tried a start with parallel moments and one with mixed signs. No moment of 0.1 μB stayed that lowers the cell by 3 meV, so the final runs start with no spin.", "tests": "Our sums gave free electrons' exact conductance within 1% in one, two and three dimensions, but they can miscount at a node or a small gap, usually upwards, unless the mesh there is very fine. Several metals' bulk conductances are within about 1% of those that a second code, our DFT code, gave by another method, and CoSi's and CuAl2's within 3%. A finer mesh moved most tested bulks' by at most about 1%. In seven films, of Cu, Ru, Mo, NiAl, MoP, CoSi and NbAs, a cutoff of 600 eV, 5 Å more vacuum, denser k-points or a finer mesh for the bands moved r²SCAN's conductance by at most 1.1%, its excess energy by 0.4% and its work function by 0.03 eV (0.7%). ", "lab_check": "The conductance hasn't been checked against measurements. The work functions missed our check, on 24 clean faces of ten elements, in films of 1.5 nm or more, against Derry, Kern and Worth's recommended values (as arXiv:1902.07811 quotes them). On average r²SCAN's were 0.28 eV (5.9%) off, PBEsol's 0.20 eV (4.2%) and RPBE's 0.41 eV (8.7%), mostly too low, where our mark was 5%. Their changes between faces were 38 to 43% off, against a mark of 35%, though about 89% had the right sign.", "results": {"r²SCAN": {"ballistic_conductance_along": {"[010]": {"in_quanta_of_2e2_over_h_per_nm_of_width": 4.93, "per_area_of_the_cross_section_per_fOhm_m2": 0.456, "the_bulk's_per_fOhm_m2": 0.491, "over_the_bulk's": 0.927, "quanta_with_the_chemical_potential_shifted_by_eV": {"-0.2": 5.91, "-0.1": 5.35, "+0.1": 5.25, "+0.2": 5.18}, "conductivity_over_the_bulk's_if_all_states_had_one_lifetime": 0.735}, "[001]": {"in_quanta_of_2e2_over_h_per_nm_of_width": 2.36, "per_area_of_the_cross_section_per_fOhm_m2": 0.218, "the_bulk's_per_fOhm_m2": 0.457, "over_the_bulk's": 0.478, "quanta_with_the_chemical_potential_shifted_by_eV": {"-0.2": 3.52, "-0.1": 3.08, "+0.1": 3.08, "+0.2": 4.33}, "conductivity_over_the_bulk's_if_all_states_had_one_lifetime": 0.253}}, "density_of_states_at_the_chemical_potential_per_eV_and_atom_of_the_conductor": 0.238, "the_bulk's_density_of_states": 0.25, "work_function_eV": 4.88, "excess_energy_eV_per_atom": 0.361, "excess_energy_per_nominal_surface_J_m2": 1.64}, "PBEsol": {"lengths_scaled_by": 0.9943, "ballistic_conductance_along": {"[010]": {"in_quanta_of_2e2_over_h_per_nm_of_width": 5.01, "per_area_of_the_cross_section_per_fOhm_m2": 0.466, "the_bulk's_per_fOhm_m2": 0.499, "over_the_bulk's": 0.934, "quanta_with_the_chemical_potential_shifted_by_eV": {"-0.2": 5.99, "-0.1": 5.47, "+0.1": 5.54, "+0.2": 5.2}, "conductivity_over_the_bulk's_if_all_states_had_one_lifetime": 0.746}, "[001]": {"in_quanta_of_2e2_over_h_per_nm_of_width": 2.7, "per_area_of_the_cross_section_per_fOhm_m2": 0.251, "the_bulk's_per_fOhm_m2": 0.463, "over_the_bulk's": 0.542, "quanta_with_the_chemical_potential_shifted_by_eV": {"-0.2": 3.7, "-0.1": 3.22, "+0.1": 3.74, "+0.2": 4.31}, "conductivity_over_the_bulk's_if_all_states_had_one_lifetime": 0.258}}, "density_of_states_at_the_chemical_potential_per_eV_and_atom_of_the_conductor": 0.286, "the_bulk's_density_of_states": 0.26, "work_function_eV": 4.89, "excess_energy_eV_per_atom": 0.392, "excess_energy_per_nominal_surface_J_m2": 1.8}, "RPBE": {"lengths_scaled_by": 1.0116, "ballistic_conductance_along": {"[010]": {"in_quanta_of_2e2_over_h_per_nm_of_width": 4.85, "per_area_of_the_cross_section_per_fOhm_m2": 0.443, "the_bulk's_per_fOhm_m2": 0.486, "over_the_bulk's": 0.912, "quanta_with_the_chemical_potential_shifted_by_eV": {"-0.2": 6.07, "-0.1": 5.26, "+0.1": 5.18, "+0.2": 5.09}, "conductivity_over_the_bulk's_if_all_states_had_one_lifetime": 0.711}, "[001]": {"in_quanta_of_2e2_over_h_per_nm_of_width": 2.35, "per_area_of_the_cross_section_per_fOhm_m2": 0.214, "the_bulk's_per_fOhm_m2": 0.442, "over_the_bulk's": 0.485, "quanta_with_the_chemical_potential_shifted_by_eV": {"-0.2": 3.51, "-0.1": 2.76, "+0.1": 2.96, "+0.2": 4.11}, "conductivity_over_the_bulk's_if_all_states_had_one_lifetime": 0.259}}, "density_of_states_at_the_chemical_potential_per_eV_and_atom_of_the_conductor": 0.252, "the_bulk's_density_of_states": 0.273, "work_function_eV": 4.7, "excess_energy_eV_per_atom": 0.289, "excess_energy_per_nominal_surface_J_m2": 1.28}, "PBEsol+SOC": {"lengths_scaled_by": 0.9943, "ballistic_conductance_along": {"[010]": {"in_quanta_of_2e2_over_h_per_nm_of_width": 5.13, "per_area_of_the_cross_section_per_fOhm_m2": 0.477, "the_bulk's_per_fOhm_m2": 0.492, "over_the_bulk's": 0.969, "quanta_with_the_chemical_potential_shifted_by_eV": {"-0.2": 6.08, "-0.1": 5.51, "+0.1": 5.51, "+0.2": 4.93}, "conductivity_over_the_bulk's_if_all_states_had_one_lifetime": 0.767}, "[001]": {"in_quanta_of_2e2_over_h_per_nm_of_width": 2.49, "per_area_of_the_cross_section_per_fOhm_m2": 0.232, "the_bulk's_per_fOhm_m2": 0.462, "over_the_bulk's": 0.501, "quanta_with_the_chemical_potential_shifted_by_eV": {"-0.2": 3.62, "-0.1": 3.23, "+0.1": 3.47, "+0.2": 4.25}, "conductivity_over_the_bulk's_if_all_states_had_one_lifetime": 0.237}}, "density_of_states_at_the_chemical_potential_per_eV_and_atom_of_the_conductor": 0.287, "the_bulk's_density_of_states": 0.261}}, "agreement_on_the_conductance_per_area": {"[010]": {"range_across_methods_as_percent_of_their_mean": 7, "it_is": "below the bulk's in every method"}, "[001]": {"range_across_methods_as_percent_of_their_mean": 16, "it_is": "below the bulk's in every method"}}, "inside_the_film": {"about": "In r²SCAN. The shares of the conductance along [010] weigh each state by its projections on the atoms' spheres, which favour d orbitals.", "layers": 12, "spacings_of_the_top_layers_in_the_bulk_and_here_A": [[0.967, 0.882], [0.033, 0.016], [0.967, 0.88]], "percent_of_the_conductance_by_layer_from_the_top": [["Si", 6.6], ["Pd", 12.8], ["Pd", 11.8], ["Si", 4.5], ["Si", 4.0], ["Pd", 10.4], ["Pd", 10.4], ["Si", 4.0], ["Si", 4.5], ["Pd", 11.8], ["Pd", 12.8], ["Si", 6.6]]}, "structure_in_r²SCAN": {"repeat_A": [[3.4497, 0.0, 0.0], [0.0, 6.1375, 0.0]], "currents'_directions": {"[010]": [1.0, 0.0, 0.0], "[001]": [0.0, 1.0, 0.0]}, "atoms_A": [["Si", 2.587, 8.721, 7.629], ["Pd", 2.587, 4.871, 8.512], ["Pd", 0.862, 7.3, 8.528], ["Si", 0.862, 3.527, 9.408], ["Si", 2.587, 6.536, 10.308], ["Pd", 2.587, 4.215, 11.327], ["Pd", 0.862, 8.06, 11.273], ["Si", 0.862, 5.739, 12.292], ["Si", 2.587, 8.748, 13.192], ["Pd", 2.587, 4.975, 14.072], ["Pd", 0.862, 7.404, 14.088], ["Si", 0.862, 3.554, 14.971]]}, "run_times": ["r²SCAN relaxation of a bulk crystal, in VASP, 2 runs (8 atoms): 133 to 293 s each on 16 vCPUs (AMD EPYC).", "r²SCAN bands of a bulk crystal, in VASP (8 atoms): 978 s on 32 vCPUs (AMD EPYC).", "PBEsol relaxation of a bulk crystal, in VASP, 2 runs (8 atoms): 43 to 218 s each on 16 vCPUs (Intel Xeon).", "PBEsol bands of a bulk crystal, in VASP (8 atoms): 445 s on 32 vCPUs (AMD EPYC).", "RPBE relaxation of a bulk crystal, in VASP, 2 runs (8 atoms): 90 to 262 s each on 16 vCPUs (AMD EPYC, Intel Xeon).", "RPBE bands of a bulk crystal, in VASP (8 atoms): 380 s on 32 vCPUs (AMD EPYC).", "PBEsol bands with spin–orbit coupling of a bulk crystal, in VASP (8 atoms): 1,431 s on 32 vCPUs (AMD EPYC).", "PBEsol relaxation of a film, in VASP, 2 runs (12 atoms): 205 to 407 s each on 16 vCPUs (AMD EPYC).", "r²SCAN relaxation of a film, in VASP (12 atoms): 731 s on 16 vCPUs (Intel Xeon).", "r²SCAN single point of a film, in VASP, 2 runs (12 atoms): 599 to 770 s each on 16 vCPUs (AMD EPYC, Intel Xeon).", "r²SCAN bands of a film, in VASP (12 atoms): 3,034 s on 16 vCPUs (AMD EPYC).", "r²SCAN single point of a bulk crystal, in VASP (8 atoms): 409 s on 16 vCPUs (AMD EPYC).", "PBEsol bands of a film, in VASP (12 atoms): 437 s on 16 vCPUs (Intel Xeon).", "PBEsol single point of a bulk crystal, in VASP (8 atoms): 132 s on 16 vCPUs (AMD EPYC).", "RPBE bands of a film, in VASP (12 atoms): 1,394 s on 16 vCPUs (Intel Xeon).", "RPBE single point of a bulk crystal, in VASP (8 atoms): 120 s on 16 vCPUs (AMD EPYC).", "PBEsol bands with spin–orbit coupling of a film, in VASP (12 atoms): 5,586 s on 16 vCPUs (Intel Xeon)."]}